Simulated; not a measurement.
{"formula": "Ru2AgZn9", "space_group": "P4/mmm", "property": "Mössbauer parameters", "of": {"nucleus": "99Ru"}, "method": {"name": "r²SCAN", "program": "dft", "known_error": "In our tests its isomer shifts missed 11 measured ones by 0.06 mm/s on average, of a range of 1.9."}, "notes": ["The parameters are for atoms at rest. Velocities are for the γ ray of 89.4 keV. The coupling is eQVzz, for the excited level's tabulated quadrupole moment Q of +231 mb (Stone, IAEA, INDC(NDS)-0833, 2021).", "The isomer shift is against Ru metal, from the density at the nucleus by a straight line that is fitted to the measured shifts of 11 sites. Four of those are complex ions, which we calculated in salts of our own choice. We haven't compared this nucleus's calculated couplings with measured ones."], "structure": {"cell": {"a": 3.785, "c": 11.627}, "sites": [["Ru", "2g", 0, 0, 0.3458], ["Ag", "1a", 0, 0, 0], ["Zn", "1c", 0.5, 0.5, 0], ["Zn", "2e", 0, 0.5, 0.5], ["Zn", "2h", 0.5, 0.5, 0.3344], ["Zn", "4i", 0, 0.5, 0.178]], "relaxed_in": "r²SCAN", "starting_structure": "a calculated one from the Alexandria database"}, "values": {"sites": {"Ru": {"isomer_shift_mm_per_s": -0.69, "quadrupole_coupling_mm_per_s": -0.02, "Vzz_1e21_V_per_m2": -0.29, "asymmetry": 0, "Vzz_axis": "along c"}}}, "ground_state": {"method": "r²SCAN", "program": "dft", "energy_above_hull_meV_per_atom": 41, "magnetic_order": "none"}, "notes_on_the_results": {"notes": ["By Löwdin's projections, Ru's d orbitals hold 8.12 electrons, and dxy + dx²−y² − (dxz + dyz)/2 − dz² is +0.05, with z along the axis of Vzz. These counts move charge from anions to cations, so they compare only between sites with like neighbours, and to about 0.03 electron. A positive imbalance makes Vzz more positive, but uneven p orbitals, which aren't counted, often outweigh it."]}, "run_times": {"this_property": ["r²SCAN single point with electric field gradients (12 atoms, 1,152 k-points): 14 s on 16 vCPUs (AMD EPYC).", "r²SCAN single point with electric field gradients (12 atoms, 486 k-points): 25 s on 4 vCPUs (AMD EPYC).", "r²SCAN single point (12 atoms, 486 k-points): 34 s on 4 vCPUs (AMD EPYC).", "Together these used 7.7 vCPU-minutes."]}}